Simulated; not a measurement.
{"formula": "MgPdAu", "space_group": "P6_3/mmc", "property": "electric field gradients and quadrupole couplings", "method": {"name": "r²SCAN", "program": "our DFT code", "known_error": "These runs use's own PAW data, which differ from the ground state's."}, "notes": ["The gradients are for atoms at rest. Vzz is the tensor's principal value of largest size. A coupling is the size of eQVzz/h, for the isotope's tabulated quadrupole moment Q (Stone, IAEA, INDC(NDS)-0833, 2021).", "Spin–orbit coupling is left out, which can move the gradients at and beside Au. In our tests it moved some heavy elements' by next to nothing, and Bi's in Bi₂Se₃ by over half."], "caution": "Some of these results are doubtful; see the notes after them.", "structure": {"cell": {"a": 4.514, "c": 5.582}, "sites": [["Mg", "2c", "1/3", "2/3", 0.25], ["Pd", "2a", 0, 0, 0], ["Au", "2d", "1/3", "2/3", 0.75]], "relaxed_in": "r²SCAN", "starting_structure": "a calculated one from the Alexandria database"}, "values": {"sites": {"Mg": {"Vzz_1e21_V_per_m2": 1.29, "asymmetry": 0.0, "isotope": "25Mg", "quadrupole_coupling_size_MHz": 6.21, "highest_NQR_line_MHz": 1.86}, "Pd": {"Vzz_1e21_V_per_m2": -5.56, "asymmetry": 0.0, "isotope": "105Pd", "quadrupole_coupling_size_MHz": 88.7, "highest_NQR_line_MHz": 26.6}, "Au": {"Vzz_1e21_V_per_m2": 13.0, "asymmetry": 0.0, "Vzz_axis": "along c (towards a neighbouring Mg)", "isotope": "197Au", "quadrupole_coupling_size_MHz": 173, "highest_NQR_line_MHz": 86.3}}}, "ground_state": {"method": "r²SCAN", "program": "our DFT code", "energy_above_hull_meV_per_atom": 49, "magnetic_order": "none"}, "notes_on_the_results": {"notes": ["By Löwdin's projections in our DFT code, Au's d orbitals hold 9.83 electrons, and dxy + dx²−y² − (dxz + dyz)/2 − dz² is −0.01, with z along the axis of Vzz. These counts move charge from anions to cations, so they compare only between sites with like neighbours, and to about 0.03 electron. A positive imbalance makes Vzz more positive, but uneven p orbitals, which aren't counted, often outweigh it.", "The gradient at Pd is what is left of large parts that cancel. In our repeats of gradients over 0.3 × 10²¹ V/m² that passed our other checks, our DFT code's and VASP's sizes differed by over a quarter at 3 of 36 sites of Pd.", "The gradient at Au is less sure than the known error says. Those of linear gold(I) were 11 to 38% too small, and those of square-planar gold(III) up to 1.9 mm/s off, most of all where the measured one is near zero.", "At Mg and Pd, a coarser mesh of k-points may change the gradient by up to a quarter, or by 0.04 × 10²¹ V/m² where it is small.", "The remaining notes are on the crystal's structure and ground state.", "Another structure of this formula, one from OQMD in space group Cm, lies 36 meV per atom below the crystal."]}, "run_times": {"this_property": ["Our DFT code, r²SCAN single point with electric field gradients (6 atoms, 4,860 k-points): 46 s on 4 vCPUs (Intel Xeon).", "Our DFT code, r²SCAN single point with electric field gradients on a coarser k-mesh as a check (6 atoms, 2,352 k-points): 30 s on 4 vCPUs (Intel Xeon).", "Our DFT code, r²SCAN single point (6 atoms, 1,089 k-points): 20 s on 4 vCPUs (Intel Xeon).", "Together these used 6.4 vCPU-minutes."]}}